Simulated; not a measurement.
{"series": "Co on Y's site in different crystals", "what_changes": "the host, in order of its band gap", "about": "These values are gathered from the members' own records, and the series may have further members that aren't given here. A pair of members is compared in the methods that have both. The methods disagree on it if two put it in opposite orders, each by more than any stated margin, and it's otherwise too close to tell if one is within that margin. Signs are counted likewise. A percentage is null where the mean size is within the margin. Agreement between methods doesn't show that they're right.", "quantities": [{"quantity": "the donor level, at which it stops being positive, in eV below the conduction-band bottom", "methods_and_checks": ["Each member is one guest atom in a supercell at one k-point, corrected for the cell's size, and usually by a larger cell in r²SCAN, which in narrow gaps has four. With VASP its structures were searched for in PBEsol and relaxed in r²SCAN, with rVV10 where that is named. The hybrids HSE06 and DD-RSH-CAM, in our DFT code, start mainly from those and from each other's, and r²SCAN's levels are set against HSE06's band edges, so the three aren't independent. Spin–orbit coupling is left out. Where an element has several sites, members may be on different ones. A value that isn't settled is left out, and the members' own records have further doubts. On 104 measured levels r²SCAN was 14% of the gap off on average, which passed our mark. It missed on 3d metals on a site and in Ge. On 105 measured levels HSE06 was 13% of the gap off on average, which passed our mark. It missed on 3d metals on a site, on interstitials and in Ge. On 98 measured levels DD-RSH-CAM was 16% of the gap off on average, which passed our mark. It missed on 3d metals on a site, on interstitials, in Ge, on single acceptors, on interstitial hydrogen and on 3d metals. The tests of the method as it's run here weren't blind: the calculation, and our rules for which values count, were refined after results on those cases had been seen, though nothing was fitted to them. In earlier blind tests against measurement, all three passed our mark on hydrogen and missed it on single donors, and r²SCAN passed it on 3d metals and missed it on single acceptors. A level in the gap is never negative, so the tally of signs says nothing here."], "members": [{"member": "YAl3N4 (Cm)", "r²SCAN": 2.66, "HSE06": 3.15, "DD-RSH-CAM": 3.49}, {"member": "Y2O3 (Ia-3)", "note": "It isn't settled in DD-RSH-CAM. It has no larger supercell.", "r²SCAN": 4.15, "HSE06": 4.92}, {"member": "Y3Al5O12 (Ia-3d)", "r²SCAN": 5.33, "HSE06": 5.56, "DD-RSH-CAM": 5.91}, {"member": "YOF (R-3m)", "note": "It is (+3/0) in DD-RSH-CAM.", "r²SCAN": 5.04, "HSE06": 5.58, "DD-RSH-CAM": 6.32}], "agreement": {"margin": 0.05, "all methods": {"on_each_member's_sign": {"agree": 4, "disagree": 0}, "on_each_pair's_order": {"agree": 5, "disagree": 1}}, "HSE06 against r²SCAN": {"on_each_member's_sign": {"agree": 4, "disagree": 0}, "on_each_pair's_order": {"agree": 5, "disagree": 0, "too_close_to_tell": 1}, "mean_difference": 0.507, "mean_absolute_difference_as_percent_of_the_mean_size": 11.8, "mean_absolute_difference_in_changes_between_members_as_percent_of_their_mean_size": 18.8}, "DD-RSH-CAM against r²SCAN": {"on_each_member's_sign": {"agree": 3, "disagree": 0}, "on_each_pair's_order": {"agree": 2, "disagree": 1}, "mean_difference": 0.897, "mean_absolute_difference_as_percent_of_the_mean_size": 20.6, "mean_absolute_difference_in_changes_between_members_as_percent_of_their_mean_size": 26.2}}}, {"quantity": "the acceptor level, at which it turns negative, in eV above the valence-band top", "methods_and_checks": ["Each member is one guest atom in a supercell at one k-point, corrected for the cell's size, and usually by a larger cell in r²SCAN, which in narrow gaps has four. With VASP its structures were searched for in PBEsol and relaxed in r²SCAN, with rVV10 where that is named. The hybrids HSE06 and DD-RSH-CAM, in our DFT code, start mainly from those and from each other's, and r²SCAN's levels are set against HSE06's band edges, so the three aren't independent. Spin–orbit coupling is left out. Where an element has several sites, members may be on different ones. A value that isn't settled is left out, and the members' own records have further doubts. On 104 measured levels r²SCAN was 14% of the gap off on average, which passed our mark. It missed on 3d metals on a site and in Ge. On 105 measured levels HSE06 was 13% of the gap off on average, which passed our mark. It missed on 3d metals on a site, on interstitials and in Ge. On 98 measured levels DD-RSH-CAM was 16% of the gap off on average, which passed our mark. It missed on 3d metals on a site, on interstitials, in Ge, on single acceptors, on interstitial hydrogen and on 3d metals. The tests of the method as it's run here weren't blind: the calculation, and our rules for which values count, were refined after results on those cases had been seen, though nothing was fitted to them. In earlier blind tests against measurement, all three passed our mark on hydrogen and missed it on single donors, and r²SCAN passed it on 3d metals and missed it on single acceptors. A level in the gap is never negative, so the tally of signs says nothing here."], "members": [{"member": "YAl3N4 (Cm)", "r²SCAN": 2.33, "HSE06": 1.93, "DD-RSH-CAM": 2.2}, {"member": "Y2O3 (Ia-3)", "note": "It isn't settled in DD-RSH-CAM. It has no larger supercell.", "r²SCAN": 2.42, "HSE06": 2.05}, {"member": "Y3Al5O12 (Ia-3d)", "r²SCAN": 2.23, "HSE06": 1.79, "DD-RSH-CAM": 2.76}, {"member": "YOF (R-3m)", "r²SCAN": 2.81, "HSE06": 2.48, "DD-RSH-CAM": 3.5}], "agreement": {"margin": 0.05, "all methods": {"on_each_member's_sign": {"agree": 4, "disagree": 0}, "on_each_pair's_order": {"agree": 5, "disagree": 1}}, "HSE06 against r²SCAN": {"on_each_member's_sign": {"agree": 4, "disagree": 0}, "on_each_pair's_order": {"agree": 6, "disagree": 0}, "mean_difference": -0.385, "mean_absolute_difference_as_percent_of_the_mean_size": 15.7, "mean_absolute_difference_in_changes_between_members_as_percent_of_their_mean_size": 19.7}, "DD-RSH-CAM against r²SCAN": {"on_each_member's_sign": {"agree": 3, "disagree": 0}, "on_each_pair's_order": {"agree": 2, "disagree": 1}, "mean_difference": 0.363, "mean_absolute_difference_as_percent_of_the_mean_size": 18.3, "mean_absolute_difference_in_changes_between_members_as_percent_of_their_mean_size": 141.4}}}, {"quantity": "formation energy from the elements at 0 K, with the Fermi level in mid-gap, in eV", "methods_and_checks": ["The guest comes from its element at 0 K, and any atom that it replaces returns to its own, so no compound limits their chemical potentials. The Fermi level is in the middle of HSE06's gap, and each method has its own lowest charge there. The elements have r²SCAN's structures and magnetic orders in each method, but for weak moments and moves worth under 0.05 eV, and any change that r²SCAN found in a larger supercell is added in each. Unless it's noted otherwise, the r²SCAN and rev-vdW-DF2 values are VASP's, shifted by our DFT code's difference from it on single points in r²SCAN. The HSE06 value comes from the same code and supercells as its levels, with no dispersion forces. The rev-vdW-DF2 value comes from single points in VASP on r²SCAN's structures and spins, at each charge within 0.5 eV of the lowest in r²SCAN. HSE06's and rev-vdW-DF2's formation energies haven't been checked against measurements."], "members": [{"member": "YAl3N4 (Cm)", "note": "HSE06's value rests on elemental Co and Y, and a hybrid is poorly suited to a magnetic metal.", "r²SCAN": 2.78, "HSE06": 2.24, "rev-vdW-DF2": 3.15}, {"member": "Y2O3 (Ia-3)", "note": "HSE06's value rests on elemental Co and Y, and a hybrid is poorly suited to a magnetic metal. It has no larger supercell.", "r²SCAN": 7.75, "HSE06": 6.59, "rev-vdW-DF2": 8.29}, {"member": "Y3Al5O12 (Ia-3d)", "note": "HSE06's value rests on elemental Co and Y, and a hybrid is poorly suited to a magnetic metal.", "r²SCAN": 7.89, "HSE06": 6.66, "rev-vdW-DF2": 8.49}, {"member": "YOF (R-3m)", "note": "HSE06's value rests on elemental Co and Y, and a hybrid is poorly suited to a magnetic metal.", "r²SCAN": 7.79, "HSE06": 6.55, "rev-vdW-DF2": 8.29}], "agreement": {"margin": 0.1, "all methods": {"on_each_member's_sign": {"agree": 4, "disagree": 0}, "on_each_pair's_order": {"agree": 3, "disagree": 0, "too_close_to_tell": 3}}, "HSE06 against r²SCAN": {"on_each_member's_sign": {"agree": 4, "disagree": 0}, "on_each_pair's_order": {"agree": 3, "disagree": 0, "too_close_to_tell": 3}, "mean_difference": -1.04, "mean_absolute_difference_as_percent_of_the_mean_size": 15.9, "mean_absolute_difference_in_changes_between_members_as_percent_of_their_mean_size": 14.1}, "rev-vdW-DF2 against r²SCAN": {"on_each_member's_sign": {"agree": 4, "disagree": 0}, "on_each_pair's_order": {"agree": 4, "disagree": 0, "too_close_to_tell": 2}, "mean_difference": 0.502, "mean_absolute_difference_as_percent_of_the_mean_size": 7.7, "mean_absolute_difference_in_changes_between_members_as_percent_of_their_mean_size": 4.7}}}]}